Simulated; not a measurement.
{"property": "capture of carriers at a defect's level", "host": "α-quartz SiO₂", "formula": "SiO2", "space_group": "P3_221", "defect": "an interstitial Pt", "symbol": "Pt_i", "level": "(-1/-2)", "method": "Every value is calculated by DFT, and not measured, in our plane-wave PAW DFT code. Each is under its method's name: the screened hybrid HSE06; DD-r²SCAN, which is r²SCAN with a share of 1/ε∞ = 0.417 of unscreened exact exchange; the middle-range hybrid HISS; or plain r²SCAN, whose gap is too narrow. The cell has 144 sites, on r²SCAN's lattice, with one mean-value k-point and smooth cutoffs centred on 510 eV (HSE06 and HISS) and 570 eV (DD-r²SCAN and r²SCAN). Each charge's start came from a search of many sites, shapes and spins in r²SCAN and HSE06. HSE06 relaxed those starts. To find two states that a downhill path joins, one charge's structure is then given the other charge and relaxed. Each method relaxed both states at those spins, and followed each along the line through the minima, with closed shells kept unpolarised. Lower electronic states were searched for at both minima's structures, and not at the other points. The points take a looser SCF tolerance than the default, which moved a test's energy by under 0.2 meV. Where the carrier leaves its orbital on the defect, the difference of the two curves is extended as a straight line. Levels have Kumagai and Oba's correction (Phys. Rev. B 89, 195205), and count from that method's own band edges. The ions beyond the cell are added, as a second vibration that a point charge displaces, to the relaxation energies, Huang–Rhys factors, light, barriers and cross-sections. Cross-sections follow Alkauskas, Yan and Van de Walle (Phys. Rev. B 90, 075202), on each method's anharmonic curves. All take HSE06's electron–phonon coupling with the bands within 26 meV of the edge, uncorrected for the cell's charge, and a point charge's Sommerfeld factor at HSE06's harmonic mean mass. That analysis is by our own code. There is no spin–orbit coupling, dispersion term, vibrational entropy or narrowing of the gap by vibrations.", "lab_check": {"result": "This kind missed most of the marks that were set before it was compared with measurements. Only its levels passed. The figures are HSE06's, mostly for Si, Ge and GaN, and no gate oxide or silicon nitride was checked.", "levels": "Passed in HSE06 and DD-r²SCAN, and missed in the other two. 55 of 57 were found, and missed by 0.13 eV on average (10% of the gap), and by up to 0.67. DD-r²SCAN's missed by 0.13, HISS's by 0.18 and r²SCAN's by 0.28. Differences within a host missed by 0.14 eV, which is 90% of their mean size, though those over 0.2 eV had the right sign in 93% of pairs. The only three in oxides (Ga₂O₃ and ZnO) were all about 0.4 eV too shallow (34 to 71% of their depth). HSE06's gaps of GaN and AlN are 8% too narrow, and the other hybrids' 5 to 16% too wide. Oxides' gaps may be further off.", "relaxation_energies": "Missed. 20 were too large by 0.17 eV on average (53% of the measured mean), as an offset and not a factor, and the other hybrids' were larger still. In GaN about 0.07 eV of that comes from how the measured ones are defined. Changes within a host were good to 28%, and those over 0.1 eV had the right sign in 96% of pairs. Ten phonon energies were 37% too low, largely as they leave out the ions beyond the cell.", "light": "Missed. All 16 energies were too low, by 0.45 eV on average (17%; DD-r²SCAN's missed by 12% and HISS's by 11%) and by up to 1.3 in ZnO, though changes over 0.2 eV within a host all had the right sign. Ten widths in GaN were within 11% on average, but their order was unreliable.", "cross_sections": "Missed badly. 30 of 44 got a value. The 16 that release under three times their relaxation energy were off by a median factor of 10, and by up to 10⁵. The other 14 were off by a median factor of about 6,000, and by up to 10¹⁰ or more, nearly all too low, as were all 7 at attractive centres.", "barriers": "Missed. The cross-sections' own had a value for only 11, which missed by 0.02 eV on average, or as much as their size. Of the 16 classical barriers on the curves, 8 were under 0.1 eV, and the rest were 0.12 to 2.3 eV. So a high barrier or a small cross-section here doesn't show that the real capture is slow."}, "known_error": "A random sample, of 69 levels of 25 defects, was repeated in HSE06 in a cell about twice as large, at one k-point. In gaps over 2 eV the levels moved by 0.3% of the gap on average, the relaxation energies by 1.5% of their mean and the barriers by 5% of theirs. In narrower gaps those were 1.3%, 7% and 27%, the last mostly in a few cases. Cross-sections typically moved under twofold, but at worst by over 10⁵ (in Ge). By the later, fuller set of those repeats, about one in nine distances between the minima, and one in seven Huang–Rhys factors, moved by 10% or more. Searching 26 crossings in all coordinates changed their barriers by about 20% of their mean, and lowered 5 by over 0.1 eV. In a small cell, VASP's HSE06 repeated 172 sums of the two relaxation energies to 0.3% of their mean in the wider gaps, and to 0.5% in the narrower. In one more it ended in another electronic state, and was 55% higher. A barrier that rests on an extended curve is rough. Searching 47 defects again, with three times the random moves, found a state that was over 0.1 eV lower at 5 of their 154 stable charges (3%), all in oxides.", "definitions": "Q is the mass-weighted distance along the straight line from the higher charge's minimum (x = 0) to the lower's (x = 1). A charge's relaxation energy is its energy at the other's structure above its own minimum. Its phonon energy is from the cell's curvature along Q about that minimum, and its Huang–Rhys factor counts the phonons in its relaxation. A barrier on the curves is the least classical energy at which the two states meet, with the carrier at its band's edge. Tunnelling or a crossing off the line can make a real activation energy far lower, and a repulsive centre's field adds to it. Marcus's is (released − λ)²/4λ, for the mean relaxation energy λ, where the two are within twofold. A capture is inverted if it releases more than the final charge's relaxation energy. Light's energies are vertical ones, between the level and that band's edge. They're given where they lie in the gap and both charges keep the carrier on the defect, and don't show that it glows. A width is at half height, for a Gaussian. It takes one vibration along the line for all those in the cell, and so is narrower than they would give wherever soft and stiff ones both take part. A cross-section is for direct capture by many phonons alone, into one final structure, and is the coefficient over √(3kT/m), with the density-of-states mass. It leaves out capture through excited or hydrogen-like states, other vibrations, Auger capture and light, so a real one can be far larger. The carrier is taken to be in its band, though many oxides trap holes by themselves. A host's atom between the sites, with an empty site beside it, has sometimes just swung aside by about 1 Å, with its bonds whole. A small v is a vacancy.", "notes_with_values_in_HSE06_unless_they_name_another_method": ["Some of these results are doubtful; see the notes after them."], "band_gap_eV": {"HSE06": 7.82, "DD-r²SCAN": 10.58, "HISS": 8.97, "r²SCAN": 6.61}, "level_above_valence_band_eV": {"HSE06": 4.4, "DD-r²SCAN": 6.23, "HISS": 5.22, "r²SCAN": 3.56}, "distance_between_the_minima_u½Å": {"HSE06": 5.32, "DD-r²SCAN": 4.62, "HISS": 5.17, "r²SCAN": 5.76}, "longest_move_of_an_atom_Å": {"HSE06": 0.44, "DD-r²SCAN": 0.39, "HISS": 0.44, "r²SCAN": 0.47}, "part_of_each_relaxation_energy_from_ions_beyond_the_cell_eV": 0.33, "states": [{"charge": -1, "net_spin_μB": 1, "structure_in_HSE06": "One O lies between the sites, with 2 Si at 1.58 to 1.71 Å. One O lies between the sites, with 2 Si at 1.63 to 1.72 Å. One Pt lies 0.94 Å from a 2-fold site of O, with 2 O at 2.08 to 2.57 Å and 2 Si at 2.24 to 2.29 Å. A 2-fold site of O is empty, 1.16 Å from the O, 1.27 Å from the O and 4.21 Å from the Pt. Of the host's other atoms, these have drawn together: Si–Si from 3.06 to 2.47 Å. Of the host's other atoms, these have drawn apart: O–Si from 1.61 to 2.69 Å.", "relaxation_energy_eV": {"HSE06": 0.95, "DD-r²SCAN": 1.01, "HISS": 1.0, "r²SCAN": 0.91}, "phonon_energy_meV": {"HSE06": 17, "DD-r²SCAN": 18, "HISS": 18, "r²SCAN": 16}, "Huang_Rhys_factor": {"HSE06": 40.0, "DD-r²SCAN": 40.0, "HISS": 41.0, "r²SCAN": 40.0}}, {"charge": -2, "net_spin_μB": 0, "structure_in_HSE06": "One O lies between the sites, with 2 Si at 1.58 to 1.72 Å. One O lies between the sites, with 2 Si at 1.63 to 1.71 Å. One Pt lies 0.93 Å from a 2-fold site of O, with 1 O at 2.10 Å and 2 Si at 2.18 to 2.22 Å. A 2-fold site of O is empty, 1.07 Å from the O, 1.35 Å from the O and 4.24 Å from the Pt. Of the host's other atoms, these have drawn together: Si–Si from 3.06 to 2.46 Å. Of the host's other atoms, these have drawn apart: O–Si from 1.61 to 2.69 Å.", "relaxation_energy_eV": {"HSE06": 1.06, "DD-r²SCAN": 1.09, "HISS": 1.1, "r²SCAN": 1.04}, "phonon_energy_meV": {"HSE06": 17, "DD-r²SCAN": 18, "HISS": 17, "r²SCAN": 16}, "Huang_Rhys_factor": {"HSE06": 46.0, "DD-r²SCAN": 44.0, "HISS": 47.0, "r²SCAN": 48.0}}], "electron_capture": {"reaction": "Pt_i(-1) + e⁻ → Pt_i(-2)", "centre": "repulsive", "energy_released_eV": {"HSE06": 3.42, "DD-r²SCAN": 4.35, "HISS": 3.75, "r²SCAN": 3.04}, "barrier_on_the_curves_eV": {"DD-r²SCAN": "over 2.5"}, "Marcus's_barrier_eV": {"HSE06": 1.45, "DD-r²SCAN": "over 2.5", "HISS": 1.73, "r²SCAN": 1.1}, "emitted_light_eV": {"HSE06": 2.36, "DD-r²SCAN": 3.26, "HISS": 2.65, "r²SCAN": 2.01}, "its_width_at_0_K_eV": {"HSE06": 0.53, "DD-r²SCAN": 0.55, "HISS": 0.54, "r²SCAN": 0.53}, "absorbed_light_that_frees_the_carrier_eV": {"HSE06": 4.38, "DD-r²SCAN": 5.36, "HISS": 4.75, "r²SCAN": 3.95}, "doubts_on_the_cross_section": "In HSE06 the capture releases over three times its relaxation energy, where one vibration gives far too little, and other routes usually take over. A point charge overstates the repulsion of so heavy or weakly screened a carrier.", "direct_multiphonon_cross_section_at_300_K_cm²": {"HSE06": "under 1e-24", "DD-r²SCAN": "under 1e-24", "HISS": "under 1e-24", "r²SCAN": "under 1e-24"}, "in_HSE06": {"coupling_eV_per_u½Å": 0.0001, "coupling_taken_at": "Pt_i(-2)", "Sommerfeld_factor_at_300_K": 3.5e-05}}, "hole_capture": {"reaction": "Pt_i(-2) + h⁺ → Pt_i(-1)", "centre": "attractive", "energy_released_eV": {"HSE06": 4.4, "DD-r²SCAN": 6.23, "HISS": 5.22, "r²SCAN": 3.56}, "barrier_rests_on_an_extended_curve_in": "r²SCAN", "barrier_on_the_curves_eV": {"HSE06": "over 2.5", "DD-r²SCAN": "over 2.5", "HISS": "over 2.5", "r²SCAN": "over 2.5"}, "Marcus's_barrier_eV": {"HSE06": "over 2.5", "DD-r²SCAN": "over 2.5", "HISS": "over 2.5", "r²SCAN": 1.72}, "emitted_light_eV": {"HSE06": 3.44, "DD-r²SCAN": 5.22, "HISS": 4.22, "r²SCAN": 2.65}, "its_width_at_0_K_eV": {"HSE06": 0.51, "DD-r²SCAN": 0.53, "HISS": 0.52, "r²SCAN": 0.5}, "absorbed_light_that_frees_the_carrier_eV": {"HSE06": 5.46, "DD-r²SCAN": 7.32, "HISS": 6.32, "r²SCAN": 4.6}, "doubts_on_the_cross_section": "In HSE06 the capture releases over three times its relaxation energy, where one vibration gives far too little, and other routes usually take over. An attractive centre often captures much faster through its hydrogen-like states.", "direct_multiphonon_cross_section_at_300_K_cm²": {"HSE06": "under 1e-24", "DD-r²SCAN": "under 1e-24", "HISS": "under 1e-24", "r²SCAN": "under 1e-24"}, "in_HSE06": {"coupling_eV_per_u½Å": 0.0032, "coupling_taken_at": "Pt_i(-1)", "Sommerfeld_factor_at_300_K": 130.0}}, "agreement_between_methods": {"the_level_lies": {"in the gap's upper half": "HSE06, DD-r²SCAN, HISS and r²SCAN"}, "the_lower_barrier_on_the_curves_is": {"the electron's": "HSE06, HISS and r²SCAN", "neither, within 0.05 eV or both too high": "DD-r²SCAN"}, "the_electron's_capture_is": {"inverted": "HSE06, DD-r²SCAN, HISS and r²SCAN"}, "the_hole's_capture_is": {"inverted": "HSE06, DD-r²SCAN, HISS and r²SCAN"}, "range_of_λ_among_the_hybrids_as_percent_of_its_mean": 4}, "atoms_in_HSE06": {"orbital_that_takes_the_carrier": "By Löwdin's projections at x = 0.5 and one k-point, which can make like atoms differ, it has 76% on Pt1 (mostly d) and 5% on Si4 (mostly p), and 0% on the half of the atoms that is furthest from the defect.", "bonds_and_near_distances_that_change_most_Å_from_-1_to_-2": ["Si4–Pt1 2.286 → 2.218", "Si3–Pt1 2.239 → 2.176", "Si1–O4 1.834 → 1.780", "Si4–O8 1.635 → 1.663", "Si4–O7 1.633 → 1.660", "O3–Pt1 2.076 → 2.103"], "columns": "atom | place at x = 0, in Å from the defect's middle | move to x = 1, in Å | moments at x = 0 and 1, in μB | Bader charges likewise", "nearest_atoms": ["O1 | 0.60 1.80 1.02 | 0.05 -0.16 0.02 | 0.00 0.00 | -1.66 -1.66", "Pt1 | -0.50 -2.98 -0.90 | -0.04 0.02 -0.14 | 0.74 0.00 | -0.64 -1.23", "O2 | -0.46 0.21 -0.37 | -0.10 0.03 -0.03 | 0.01 0.00 | -1.65 -1.66", "Si1 | -0.51 0.54 1.32 | -0.04 -0.09 -0.01 | 0.00 0.00 | 3.33 3.33", "Si2 | 1.00 2.58 -0.30 | -0.04 -0.05 0.07 | 0.00 0.00 | 3.34 3.34", "Si3 | -1.48 -1.05 -0.30 | 0.00 -0.06 -0.06 | 0.03 0.00 | 3.17 3.15", "O3 | -2.27 -3.60 -0.01 | 0.02 -0.06 -0.03 | 0.03 0.00 | -1.49 -1.52", "Si4 | 0.93 -1.81 -2.24 | -0.03 0.01 -0.02 | 0.03 0.00 | 3.06 2.99", "O4 | -1.68 -0.88 1.27 | 0.01 -0.06 -0.03 | 0.01 0.00 | -1.63 -1.65", "O5 | 1.43 4.05 0.21 | -0.32 -0.04 0.19 | 0.00 0.00 | -1.68 -1.68", "O6 | 0.97 -4.58 0.47 | 0.01 -0.33 0.28 | 0.04 0.00 | -1.65 -1.68", "O7 | 1.15 -2.72 -3.58 | 0.09 0.11 -0.09 | 0.01 0.00 | -1.68 -1.68", "O8 | 2.38 -1.51 -1.55 | 0.01 0.07 -0.05 | 0.01 0.00 | -1.68 -1.68", "O9 | 3.32 5.65 0.73 | -0.06 -0.31 -0.30 | 0.00 0.00 | -1.67 -1.67"]}, "curves_in_HSE06": {"columns": "x | Q in u½Å | the cell's energy in eV above its own minimum, of Pt_i(-1) | of Pt_i(-2). Brackets mark a point that the curve leaves out, as one charge's electrons are changing their state there or before it, and a dash one that wasn't obtained.", "points": ["-1.21 | -6.42 | 2.644 | 5.346", "-0.95 | -5.06 | 1.444 | 3.728", "-0.68 | -3.64 | 0.645 | 2.474", "-0.43 | -2.30 | 0.223 | 1.631", "0.00 | 0.00 | 0.000 | 0.727", "0.25 | 1.33 | 0.050 | 0.410", "0.50 | 2.66 | 0.177 | 0.191", "0.75 | 3.99 | 0.365 | 0.052", "1.00 | 5.32 | 0.622 | 0.000", "1.42 | 7.55 | 1.302 | 0.202", "1.70 | 9.05 | 2.036 | 0.645", "1.98 | 10.54 | 3.092 | 1.438", "2.26 | 11.99 | 4.516 | 2.634"]}, "host_crystal": {"primitive_cell_Å": ["4.9192 0.0000 0.0000", "-2.4596 4.2602 0.0000", "0.0000 0.0000 5.4160"], "supercell_matrix": [[-2, 1, 0], [-2, -3, 0], [2, 1, 2]], "nearest_image_Å": 13, "means_over_directions_in_r²SCAN": {"optical_permittivity": 2.4, "static_permittivity": 4.5, "mean_longitudinal_optical_phonon_meV": 124}, "masses_of_one_band_and_valley_in_HSE06": {"electron": {"density_of_states": 0.49, "harmonic_mean": 0.49}, "hole": {"density_of_states": 4.2, "harmonic_mean": 3.0}}}, "notes_on_the_results": {"notes_with_values_in_HSE06_unless_they_name_another_method": ["This Pt_i(-1) lies 1.15 eV above the lowest that was found at that charge, and so is metastable. The level between the two charges' lowest states is at 5.54 eV from the valence band's edge.", "Pt_i(-1) is never the lowest charge (a negative U), by at least 0.45 eV: 0 and -2 are equal at 5.99 eV from the valence band's edge.", "A level that involves a strongly relaxed state can depend on the cell. "]}, "run_times": ["HSE06 relaxation and search for lower electronic states in our DFT code, 4 runs (145 atoms): 21 to 35 s each on one H200.", "HSE06 in our DFT code: both charges' relaxations, the points of both curves, and the searches for lower electronic states (145 atoms): 165 s on one H200.", "HSE06 relaxation of the perfect supercell, and band edges in the primitive cell, in our DFT code (144 atoms): 15 s on one H200.", "HSE06 electron–phonon couplings with the band edges in our DFT code (145 atoms): 113 s on one H200.", "DD-r²SCAN in our DFT code: both charges' relaxations, the points of both curves, and the searches for lower electronic states (145 atoms): 262 s on one H200.", "DD-r²SCAN relaxation of the perfect supercell, and band edges in the primitive cell, in our DFT code (144 atoms): 16 s on one H200.", "HISS in our DFT code: both charges' relaxations, the points of both curves, and the searches for lower electronic states (145 atoms): 236 s on one H100.", "HISS relaxation of the perfect supercell, and band edges in the primitive cell, in our DFT code (144 atoms): 24 s on one H200.", "r²SCAN in our DFT code: both charges' relaxations, the points of both curves, and the searches for lower electronic states (145 atoms): 552 s on 32 vCPUs (AMD EPYC).", "r²SCAN relaxation of the perfect supercell, and band edges in the primitive cell, in our DFT code (144 atoms): 10 s on 32 vCPUs (AMD EPYC)."]}